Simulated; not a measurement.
{"formula": "BiCoPdO6", "space_group": "P-31c", "property": "relaxed structure and formation energy", "method": {"name": "r²SCAN+U (U = 2.3 eV on Co)", "program": "dft", "known_error": "On oxides and halides with a U in our tests, it missed measured formation enthalpies by 0.03 eV per atom and volumes by 1% on average. Its competing phases and elements may have used any of our builds. Put on one zero, their energies agreed within 0.13 meV per atom in nine of ten, but about one magnetic run in fifty ended in another state."}, "notes": ["A learned potential took the relaxation's first steps, and DFT finished it. No distortion of lower symmetry was looked for, except any that an order of spins or orbitals brings, so the crystal may be unstable against one.", "The values with spin–orbit coupling rest on a further run, with no atom moved. All the others leave it out. In our tests on four compounds of Pb, formation energies lay 0.12 eV per atom below measured enthalpies on average without the coupling, and 0.03 below with it.", "The hull is built from a list of measured and predicted phases of these elements, in the same method. Most of those were relaxed by a learned potential and then loosely by DFT, which in a few left the potential's cell as it was.", "The energies of the metals with a U, and of O₂, F₂ and Cl₂, each have a shift that is fitted to measured formation enthalpies.", "Our list of phases has no other structure of this formula, so none was compared."], "caution": "Some of these results are doubtful; see the notes after them.", "structure": {"cell": {"a": 5.015, "c": 9.046}, "sites": [["Bi", "2b", 0, 0, 0], ["Co", "2c", "1/3", "2/3", 0.25], ["Pd", "2d", "2/3", "1/3", 0.25], ["O", "12i", 0.0129, 0.3681, 0.132]], "relaxed_in": "r²SCAN+U (U = 2.3 eV on Co)", "before_relaxation": {"source": "a calculated one from the Alexandria database", "space_group": "P-31c", "cell": {"a": 5.108, "c": 9.29}, "sites": [["Bi", "2b", 0, 0, 0], ["Co", "2c", "1/3", "2/3", 0.25], ["Pd", "2d", "2/3", "1/3", 0.25], ["O", "12i", 0.0157, 0.3767, 0.134]]}}, "values": {"formation_energy_eV_per_atom": -0.884, "energy_above_hull_meV_per_atom": 73, "band_gap_eV": 0.0, "states_at_fermi_level_per_eV_per_atom": null, "unenhanced_sommerfeld_coefficient_mJ_per_K2_per_mol_of_atoms": null, "density_g_per_cm3": 7.93, "volume_Å3_per_atom": 10.95, "magnetic_order": "none", "list_of_orders": [{"order": "no moments", "energy_meV_per_magnetic_atom": 0}, {"order": "spins opposed in 2/3 of the Co–Co pairs at 5.02 Å and 1/3 at 5.37 Å (1.4 μB on Co)", "energy_meV_per_magnetic_atom": 343}, {"order": "spins opposed in 2/3 of the Co–Co pairs at 5.02 Å and 2/3 at 5.37 Å (1.4 μB on Co)", "energy_meV_per_magnetic_atom": 358}, {"order": "spins opposed in none of the Co–Co pairs at 5.02 Å and all at 5.37 Å (1.3 μB on Co)", "energy_meV_per_magnetic_atom": 359}], "formation_energy_with_spin_orbit_eV_per_atom": -0.833, "band_gap_with_spin_orbit_eV": 0.0, "states_at_fermi_level_with_spin_orbit_per_eV_per_atom": null, "dimensions_of_bonding": 3, "is_polar": false, "nearest_neighbours_Å": {"Co–O": 1.89, "Pd–O": 1.97, "Bi–O": 2.17}, "neighbours": {"Bi": "6 O at 2.17 Å [BiO₆ octahedron]", "Co": "6 O at 1.89 Å [CoO₆ octahedron, angles 85 to 93°]", "Pd": "6 O at 1.97 Å [PdO₆ octahedron, angles 81 to 93°]", "O": "1 Co at 1.89 Å, 1 Pd at 1.97 Å and 1 Bi at 2.17 Å"}, "shortest_distances_of_other_pairs_Å": {"Co–Pd": 2.9, "Bi–Co": 3.67, "Bi–Pd": 3.67}, "lowest_mixture_of_other_formulas": [{"formula": "Bi3Pd3O11", "space_group": "Pn-3", "share_of_atoms": 0.63, "formation_energy_eV_per_atom": -0.98, "structure_is_by_analogy": true}, {"formula": "Co3O4", "space_group": "Fd-3m", "share_of_atoms": 0.259, "formation_energy_eV_per_atom": -1.309, "structure_is_from": "the Materials Project"}, {"formula": "O2", "share_of_atoms": 0.111}], "energy_above_that_mixture_meV_per_atom": 73}, "notes_on_the_results": {"notes": ["Through its 6 O, Bi shares corners with 6 Co and 6 Pd. Through its 6 O, Co shares edges with 3 Pd, and corners with 6 Bi. Through its 6 O, Pd shares edges with 3 Co, and corners with 6 Bi.", "The formation energy is relative to rhombohedral Bi, Co's fitted energy, fcc Pd (ferromagnetic in r²SCAN, unlike the real metal; the moments lower that metal by about 10 meV per Pd atom) and O₂'s fitted energy.", "This is the lowest state found from 13 collinear starts. The list's distances and energies, per Co, are from rougher runs with fewer k-points, on the structure relaxed from parallel spins. The list leaves out further states, from +372 up.", "Occupations of the d shells' natural orbitals, out of 1 for each spin, with U = 2.3 eV on Co: Co, 0.99, 0.97 × 2, 0.34 × 2 in both spins.", "A run that starts from free atoms' orbitals, with high parallel spins, ends instead in another metallic state with moments of 1.1 μB. That lies 14 meV per atom above the lowest state that a search of the orbitals finds, with both on a starting guess that a learned potential had relaxed and DFT hadn't.", "It has no gap, as the valence and conduction bands overlap, by at least 0.07 eV.", "With spin–orbit coupling it has no gap, as the valence and conduction bands overlap by at least 0.02 eV. Without it there is none, as they overlap by at least 0.07 eV. The two overlaps come from different k-points, so a change in them needn't all be the coupling's.", "The crystal comes out as a metal with its U, which suits insulators: a U favours moments, and an order of charges or orbitals that would open a gap can be missed.", "No value is given for the states at the Fermi level or the Sommerfeld coefficient, since the states vary too steeply with energy there for an average to describe them."]}, "run_times": {"relaxation_and_ground_state": ["The learned potential PET-OMat, first guess at the structure, which DFT may not use (18 atoms): 8 s on 4 vCPUs (Intel Xeon).", "r²SCAN+U single point, 20 runs (18 atoms): from 17 s (48 k-points, spin-polarised) to 2.7 min (144 k-points, spin-polarised, light settings) on 4 vCPUs (Intel Xeon), summing to 26 min.", "r²SCAN+U single point, 9 runs: from 21 s (18 atoms, 600 k-points) to 75 s (36 atoms, 72 k-points, spin-polarised, light settings) on 16 vCPUs (Intel Xeon), summing to 6.6 min.", "r²SCAN+U search for the lowest filling of the orbitals, 2 runs (18 atoms, spin-polarised, light settings): 2.1 min (18 k-points) and 3.6 min (12 k-points) on 4 vCPUs (Intel Xeon).", "r²SCAN+U relaxation, 5 runs (18 atoms): from 21 s (600 k-points, 7 steps) to 1.7 min (196 k-points, spin-polarised, 7 steps) on 16 vCPUs (Intel Xeon), summing to 4.7 min.", "r²SCAN+U single point (18 atoms, 48 k-points, spin-polarised): 46 s on 4 vCPUs (Intel Xeon).", "r²SCAN+U single point with band energies, 4 runs (18 atoms, 600 k-points): from 10 s (bands at 21 k-points) to 29 s (bands at 475 k-points) on 16 vCPUs (Intel Xeon), summing to 82 s.", "r²SCAN+U single point with density of states (18 atoms, 144 k-points, 1,152-point k-mesh for the density of states): 15 s on 16 vCPUs (Intel Xeon).", "r²SCAN+U+SOC single point with density of states (18 atoms, 144 k-points, 1,152-point k-mesh for the density of states): 57 s on 16 vCPUs (Intel Xeon).", "r²SCAN+U+SOC single point with band energies (18 atoms, 144 k-points, bands at 12 k-points): 15 s on 16 vCPUs (Intel Xeon).", "Together these used 5.9 vCPU-hours."]}}